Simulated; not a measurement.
{"formula": "CaCN2", "space_group": "P2_1/c", "property": "orbital make-up of the electronic states", "method": {"name": "r²SCAN, with Löwdin's projections of the states", "program": "our DFT code", "known_error": "In our tests on 61 crystals, our DFT code and VASP agreed within 0.05 eV on a centre and 1 point on a share nine times in ten, but another choice of orbitals often changes a share by 10 to 60% of itself, and typically moves a centre by 0.1 eV, or by 0.3 for an early metal's d and 0.7 for a metal's p."}, "notes": ["Our DFT code projects the states on free atoms' orbitals, made orthogonal by Löwdin's method, and our own script averages over energy, so counts and shares are approximate.", "A shell's centre is the mean energy of the middle 80% of its filled states, over all its element's atoms, and its marks are the means around their 10% and 90% points. Its count includes its share of the bonds, so a formally empty shell has one too.", "What a shell has below the lowest energy that is counted, as in the 2s bands of N, O and F, is left out, so its count can be short.", "Energies are from the valence-band top, and states are counted down to −12 eV. A shell may have gaps between its marks, so its centre is a mean and needn't be a level. Weight in a distant band can pull a mark far out, and the centre too.", "The shares of the highest filled and the lowest empty state are means over any states that are degenerate with them. Those within 0.3 eV can differ, since a flatter band nearby can outweigh that state.", "The rest of the states lies in shells that aren't named, such as most elements' outer s, or in no orbital, as between the atoms. Most metals' empty p shells aren't projected on, so their neighbours' counts and shares take in part of that weight.", "The empty d shell of Ca is projected on for the shares, and not for the counts.", "The d shell of Ca is wide enough to take in part of the neighbours' states, so its weight in the filled states can be too high.", "The remaining notes are on the crystal's structure and ground state.", "The gap in r²SCAN is typically 20 to 30% too narrow, by our tests."], "values": {"filled_shells": {"C 2p": {"electrons_per_atom": 1.9, "centre_eV": -4.54, "lower_mark_eV": -5.5, "upper_mark_eV": -3.7}, "N 2p": {"electrons_per_atom": 4.1, "centre_eV": -2.84, "lower_mark_eV": -5.5, "upper_mark_eV": -0.3}}, "shares_within_0.3_eV_of_the_valence_band_top_percent": {"N 2p": 93, "Ca 3d": 5, "the rest": 3}, "shares_within_0.3_eV_of_the_conduction_band_bottom_percent": {"Ca 3d": 58, "C 2p": 18, "N 2p": 10, "the rest": 14}, "shares_of_the_highest_filled_state_percent": {"N 2p": 95, "Ca 3d": 2, "the rest": 3}, "shares_of_the_lowest_empty_state_percent": {"Ca 3d": 59, "C 2p": 18, "N 2p": 9, "the rest": 14}}, "structure": {"cell": {"a": 6.183, "b": 6.081, "c": 6.698, "beta": 116.68}, "sites": [["Ca", "4e", 0.2347, 0.1388, 0.2638], ["C", "4e", 0.2211, 0.6399, 0.1522], ["N", "4e", 0.0702, 0.7193, 0.6319], ["N", "4e", 0.3701, 0.0025, 0.6704]], "relaxed_in": "r²SCAN", "starting_structure": "a calculated one from the Alexandria database"}, "ground_state": {"method": "r²SCAN", "program": "our DFT code", "energy_above_hull_meV_per_atom": 67, "magnetic_order": "none"}, "notes_on_the_results": {"notes": ["The remaining notes are on the crystal's structure and ground state.", "The crystal lies 67 meV per atom above another structure of this formula, a measured one (COD 1539973) in space group R-3m."]}, "run_times": {"this_property": ["Our DFT code, r²SCAN single point with density of states, 2 runs (16 atoms, 100 k-points, 900-point k-mesh for the density of states): 29 to 41 s each on 16 vCPUs (Intel Xeon).", "Of these, the runs added for the analysis of the shells (methods run: r²SCAN) used 7.7 vCPU-minutes.", "Of these, the runs added for the analysis of the band edges (methods run: r²SCAN) used 11 vCPU-minutes.", "A calculation may also rest on runs that weren't added for it."]}}